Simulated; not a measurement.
{"formula": "C10H15N3O2", "space_group": "P2/c", "property": "band gap", "method": {"name": "HSE06, without phonons or spin–orbit coupling, but for the values that name the coupling", "program": "dft", "known_error": ""}, "notes": ["Coordinates of k are in the reciprocal axes of the conventional cell."], "structure": {"cell": {"a": 4.988, "b": 9.024, "c": 11.368, "beta": 104.26}, "sites": [["C", "2e", 0, 0.0242, 0.25], ["C", "2e", 0, 0.714, 0.25], ["C", "4g", 0.1415, 0.05, 0.6775], ["C", "4g", 0.1439, 0.2057, 0.6736], ["C", "4g", 0.423, 0.1961, 0.5226], ["C", "4g", 0.4585, 0.3056, 0.052], ["H", "2e", 0, 0.1448, 0.25], ["H", "4g", 0.2508, -0.0113, 0.6223], ["H", "4g", 0.2673, 0.3861, 0.5976], ["H", "4g", 0.2784, 0.1209, 0.4628], ["H", "4g", 0.3132, 0.3812, -0.0062], ["H", "4g", 0.3454, 0.2484, 0.1092], ["H", "4g", 0.3775, 0.3699, 0.3884], ["H", "4g", 0.4123, 0.1274, 0.922], ["O", "4g", 0.1045, 0.4878, 0.1776], ["N", "2e", 0, 0.5588, 0.25], ["N", "4g", 0.2803, 0.2741, 0.6006]], "relaxed_in": "r²SCAN+rVV10", "starting_structure": "a measured one from the Crystallography Open Database"}, "values": {"band_gap_eV": 2.27, "gap_type": "direct", "valence_top_at": "zone-boundary point k = (0.5, 0, 0)", "conduction_bottom_at": "zone-boundary point k = (0.5, 0, 0)", "least_direct_gap_eV": 2.27, "band_gap_with_spin_orbit_eV": 2.27}, "ground_state": {"method": "r²SCAN+rVV10", "program": "dft", "energy_above_hull_meV_per_atom": 248, "band_gap_eV": 1.61, "magnetic_order": "none"}, "notes_on_the_results": {"notes": ["Spin–orbit coupling doesn't change the gap in r²SCAN on this structure, and so is taken not to change HSE06's.", "The remaining notes are on the crystal's structure and ground state.", "Its volume ends 5% smaller than in the measured structure from which it began. The calculation leaves out thermal and zero-point expansion."]}, "run_times": {"this_property": ["HSE06 single point with band energies (60 atoms, 20 k-points, bands at 6 k-points): 31 s on 16 vCPUs (AMD EPYC).", "r²SCAN single point, 2 runs (60 atoms): 7 s (20 k-points) and 14 s (90 k-points) on 16 vCPUs.", "r²SCAN single point with band energies, 2 runs (60 atoms, 20 k-points): 9 s (bands at 22 k-points) and 21 s (bands at 75 k-points) on 16 vCPUs (AMD EPYC).", "r²SCAN+SOC single point with band energies (60 atoms, 20 k-points, with a search for the band edges over many further k-points): 21 s on 16 vCPUs (AMD EPYC).", "Together these used 27 vCPU-minutes.", "Of these, the runs added for a study of the band edges with spin–orbit coupling (methods run: r²SCAN, r²SCAN+SOC) used 19 vCPU-minutes.", "A calculation may also rest on runs that weren't added for it."]}}